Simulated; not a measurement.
{"formula": "Ti2AgZn3", "space_group": "P4/mmm", "property": "Bader charges", "method": {"name": "r²SCAN, with Bader's analysis of the density", "program": "our DFT code", "known_error": "In our tests on over 100 crystals, our DFT code's and VASP's mean charges of an element differed by 0.01 e in the median, and by about 0.3 e at most, in perchlorates, where our DFT code's match a calculation with all the electrons."}, "notes": ["Sites are numbered by element in the order of the structure's list, and are given only where an element's atoms differ by 0.05 e or more.", "A Bader charge is not an oxidation state: in a salt it's usually smaller, and in an alloy it also counts how the atoms share the space.", "Our own script averages the atoms' charges, and gives any maximum of the density on a bond between two like atoms of a non-metal or metalloid to those atoms.", "Electrons between the atoms, as in an electride, count as an atom's unless the density has a maximum there.", "The remaining notes are on the crystal's structure and ground state.", "r²SCAN can give a metal moments that are too large, or that the real one lacks, and can choose the wrong order."], "caution": "The crystal's structure or ground state is in some doubt; see the notes after the results.", "values": {"mean_charges_e": {"Ti": 1.0, "Ag": -0.25, "Zn": -0.59}, "charges_of_unlike_sites_e": {"Zn1": -1.02, "Zn2": -0.37}, "mean_basin_volumes_Å3": {"Ti": 12.3, "Ag": 17.3, "Zn": 16.9}}, "structure": {"cell": {"a": 2.823, "c": 11.633}, "sites": [["Ti", "2g", 0, 0, 0.3328], ["Ag", "1a", 0, 0, 0], ["Zn", "1d", 0.5, 0.5, 0.5], ["Zn", "2h", 0.5, 0.5, 0.1657]], "relaxed_in": "r²SCAN", "starting_structure": "a calculated one from the Alexandria database"}, "ground_state": {"method": "r²SCAN", "program": "our DFT code", "energy_above_hull_meV_per_atom": 42, "magnetic_order": "antiferromagnetic", "kind_of_order_is_decided_in_this_method": false}, "notes_on_the_results": {"notes": ["The remaining notes are on the crystal's structure and ground state.", "The magnetic order is undecided, since the lowest states are too close to rank with confidence."]}, "run_times": {"this_property": ["Our DFT code, r²SCAN single point with Bader charges (6 atoms, 972 k-points, spin-polarised): 95 s on 4 vCPUs (AMD EPYC)."]}}